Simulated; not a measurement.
{"formula": "Ba2RhCu", "space_group": "P6_3/mmc", "property": "Bader charges", "method": {"name": "r²SCAN+rVV10, with Bader's analysis of the density", "program": "our DFT code", "known_error": "In our tests on over 100 crystals, our DFT code's and VASP's mean charges of an element differed by 0.01 e in the median, and by about 0.3 e at most, in perchlorates, where our DFT code's match a calculation with all the electrons."}, "notes": ["A Bader charge is not an oxidation state: in a salt it's usually smaller, and in an alloy it also counts how the atoms share the space.", "Our own script averages the atoms' charges, and gives any maximum of the density on a bond between two like atoms of a non-metal or metalloid to those atoms.", "Electrons between the atoms, as in an electride, count as an atom's unless the density has a maximum there."], "structure": {"cell": {"a": 4.369, "c": 16.724}, "sites": [["Ba", "4f", "1/3", "2/3", 0.6289], ["Rh", "2b", 0, 0, 0.25], ["Cu", "2c", "1/3", "2/3", 0.25]], "relaxed_in": "r²SCAN+rVV10", "starting_structure": "a calculated one from the Open Quantum Materials Database"}, "values": {"mean_charges_e": {"Ba": 0.81, "Rh": -1.16, "Cu": -0.45}, "mean_basin_volumes_Å3": {"Ba": 45.3, "Rh": 27.9, "Cu": 19.7}}, "ground_state": {"method": "r²SCAN+rVV10", "program": "our DFT code", "energy_above_hull_meV_per_atom": 0, "magnetic_order": "none"}, "run_times": {"this_property": ["Our DFT code, r²SCAN+rVV10 single point with Bader charges (8 atoms, 363 k-points): 30 s on 4 vCPUs (AMD EPYC)."]}}